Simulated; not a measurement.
{"formula": "Mn5Pd6Zn", "space_group": "Immm", "property": "relaxed structure and formation energy", "method": {"name": "r²SCAN", "program": "dft", "known_error": "On magnetic metals in our tests, it missed measured formation enthalpies by 0.08 eV per atom and volumes by 2% on average. Its competing phases and elements may have used any of our builds. Put on one zero, their energies agreed within 0.13 meV per atom in nine of ten, but about one magnetic run in fifty ended in another state."}, "notes": ["A learned potential took the relaxation's first steps, and DFT finished it. No distortion of lower symmetry was looked for, except any that an order of spins or orbitals brings, so the crystal may be unstable against one.", "The hull is built from a list of measured and predicted phases of these elements, in the same method. Most of those were relaxed by a learned potential and then loosely by DFT, which in a few left the potential's cell as it was.", "In our tests the cohesive energies of 22 transition metals missed by 0.4 eV per atom on average, and a compound carries its elements' errors in proportion.", "The states at the Fermi level are averaged over about 0.1 eV.", "A label such as Mn1 counts that element's sites, in the structure's order.", "The formation energy is relative to antiferromagnetic δ-Mn (lower in r²SCAN than its usual form), fcc Pd (ferromagnetic in r²SCAN, unlike the real metal; the moments lower that metal by about 10 meV per Pd atom) and hcp Zn.", "Our list of phases has no other structure of this formula, so none was compared.", "r²SCAN can give a metal moments that are too large, or that the real one lacks, and can choose the wrong order.", "r²SCAN's large moments on Mn made several metals' volumes over 5% too large in our tests."], "structure": {"cell": {"a": 4.046, "b": 7.132, "c": 12.141}, "sites": [["Mn", "2a", 0, 0, 0], ["Mn", "4i", 0, 0, 0.3291], ["Mn", "4j", 0.5, 0, 0.164], ["Pd", "4h", 0, 0.2433, 0.5], ["Pd", "8l", 0, 0.2535, 0.1661], ["Zn", "2d", 0.5, 0, 0.5]], "relaxed_in": "r²SCAN", "before_relaxation": {"source": "a calculated one from the Alexandria database", "space_group": "Immm", "cell": {"a": 4.217, "b": 6.782, "c": 12.624}, "sites": [["Mn", "2a", 0, 0, 0], ["Mn", "4i", 0, 0, 0.3345], ["Mn", "4j", 0.5, 0, 0.1669], ["Pd", "4h", 0, 0.2505, 0.5], ["Pd", "8l", 0, 0.2499, 0.1667], ["Zn", "2d", 0.5, 0, 0.5]]}}, "values": {"formation_energy_eV_per_atom": -0.548, "energy_above_hull_meV_per_atom": 5, "cohesive_energy_eV_per_atom": 4.07, "band_gap_eV": 0.0, "states_at_fermi_level_per_eV_per_atom": 0.13, "unenhanced_sommerfeld_coefficient_mJ_per_K2_per_mol_of_atoms": 0.3, "density_g_per_cm3": 9.28, "volume_Å3_per_atom": 14.59, "magnetic_order": "antiferromagnetic", "kind_of_order_is_decided_in_this_method": true, "net_moment_μB_per_formula_unit": 0.0, "dimensions_of_bonding": 3, "is_polar": false, "nearest_neighbours_Å": {"Pd–Zn": 2.67, "Mn–Pd": 2.68}, "neighbours": {"Mn1": "8 Pd (4 at 2.71 and 4 at 2.73 Å) and 4 Mn at 2.84 Å [cuboctahedron]", "Mn2": "8 Pd (6 at 2.68 and 2 at 2.70 Å), 2 Mn at 2.85 Å and 2 Zn at 2.90 Å [cuboctahedron]", "Mn3": "8 Pd at 2.71 Å and 4 Mn (2 at 2.84 and 2 at 2.85 Å) [cuboctahedron]", "Pd1": "2 Zn at 2.67 Å, 6 Mn (2 at 2.70, 2 at 2.71 and 2 at 2.73 Å) and 4 Pd at 2.86 Å [cuboctahedron]", "Pd2": "1 Zn at 2.68 Å, 7 Mn (3 at 2.68 and 4 at 2.71 Å) and 4 Pd (2 at 2.86 and 2 at 2.87 Å) [cuboctahedron]", "Zn": "8 Pd (4 at 2.67 and 4 at 2.68 Å) and 4 Mn at 2.90 Å [cuboctahedron]"}, "lowest_mixture_of_other_formulas": [{"formula": "MnPd", "space_group": "P4/mmm", "share_of_atoms": 0.833, "formation_energy_eV_per_atom": -0.544, "structure_is_from": "the Materials Project"}, {"formula": "PdZn", "space_group": "P4/mmm", "share_of_atoms": 0.167, "formation_energy_eV_per_atom": -0.596, "structure_is_from": "the Materials Project"}], "energy_above_that_mixture_meV_per_atom": 5}, "run_times": {"relaxation_and_ground_state": ["The learned potential PET-OMat, first guess at the structure, which DFT may not use (12 atoms): 12 s on 4 vCPUs (Intel Xeon).", "r²SCAN single point, 6 runs (12 atoms, spin-polarised): from 32 s (48 k-points) to 74 s (240 k-points, light settings) on 4 vCPUs (Intel Xeon), summing to 5.6 min.", "r²SCAN single point, 34 runs (spin-polarised): from 10 s (12 atoms, 240 k-points, light settings) to 2.6 min (24 atoms, 288 k-points) on 16 vCPUs, summing to 21 min.", "r²SCAN relaxation, 6 runs (spin-polarised): from 19 s (24 atoms, 112 k-points, 2 steps) to 3.4 min (24 atoms, 120 k-points, 11 steps) on 16 vCPUs (Intel Xeon), summing to 7.7 min.", "r²SCAN single point with band energies (24 atoms, 240 k-points, bands at 120 k-points, spin-polarised): 2.0 min on 16 vCPUs (Intel Xeon).", "Together these used 8.4 vCPU-hours."]}}